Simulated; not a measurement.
{"formula": "TiNbMoCo", "space_group": "F-43m", "property": "magnetic moments under pressure", "method": {"name": "r²SCAN, from cells of slightly less and more volume with the shape and atoms relaxed, at 0 K", "program": "dft", "known_error": "In our tests of r²SCAN on three strongly magnetic metals, the net moment's fall with pressure was within 12% of the measured one in two of them, but three times too small in YFe₂, and in 29 crystals whose d ln m/d ln V was 1 or more, another meta-GGA found no magnetic order in half, and typically differed by a factor of two in the rest."}, "notes": ["The remaining notes are on the crystal's structure and ground state.", "r²SCAN puts the magnetic metals Cr, Fe and Co too low in energy beside many of their compounds, so one that has been made can seem unstable, most of all where that element is among its competing phases.", "r²SCAN can give a metal moments that are too large, or that the real one lacks, and can choose the wrong order."], "values": {"log_moment_slope_with_log_volume": 2.27, "hydrostatic_bulk_modulus_GPa": 186}, "structure": {"cell": {"a": 6.215}, "sites": [["Ti", "4a", 0, 0, 0], ["Nb", "4b", 0.5, 0.5, 0.5], ["Mo", "4c", 0.25, 0.25, 0.25], ["Co", "4d", 0.75, 0.75, 0.75]], "relaxed_in": "r²SCAN", "starting_structure": "a calculated one from the Alexandria database"}, "ground_state": {"method": "r²SCAN", "program": "dft", "energy_above_hull_meV_per_atom": 107, "magnetic_order": "antiferromagnetic"}, "notes_on_the_results": {"notes": ["With 2% less and more volume (steps of 0.02 in ln V), and the shape and atoms relaxed, in the same magnetic order, the pressure changes by +3.86 and −3.57 GPa, which is a bulk modulus of 186 GPa.", "The integral of the spin density's size, which is 0.44 μB per atom, changes by −4.65% when squeezed and by +4.42% when stretched, so d ln m/d ln V is 2.27."]}, "run_times": {"this_property": ["r²SCAN relaxation in a fixed cell, 5 runs (8 atoms, 720 k-points, spin-polarised, 1 step): 20 to 38 s each on 16 vCPUs (Intel Xeon), summing to 2.4 min."]}}